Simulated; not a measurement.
{"material": "amorphous Ba₀.₇Si₀.₃O₁.₃ on GaN", "family": "amorphous insulators on GaN and silicon carbide", "design": {"channel": "GaN", "host": "Ba", "guest": "Si", "share": 0.3, "nitrogen": 0}, "what": "band alignment of amorphous Ba₀.₇Si₀.₃O₁.₃ on GaN(0001)", "method": "The line-up is the mean of 10 stacks in r²SCAN, and the insulator's edges are the median of 6 vibrating cells in dielectric-dependent PBE0. All were quenched with the learned potential PET-MAD. The channel's edges are HSE06's, with spin–orbit coupling. The code is our DFT code, but for the channel's lattice and spin–orbit shift and the permittivity, which are VASP's. The interfaces are abrupt, with no interlayer. A stack has a gap if r²SCAN gives it over 0.3 eV at its one k-point. The others are averaged in, and the barriers are unsound if they are the majority. VASP is version 6.6.1, in our patched build r9 for the channel, and our patched build r10 for the permittivity. Stacks and cells of the glass are tested by their structures, with limits of our own, and those that fail are left out of the means. A stack fails if no chain of bonds leads through its insulator, if it holds a molecule of N₂, or if it partly crystallised. A cell of the glass fails for either of the last two reasons, and also counts as partly crystallised if neighbouring cations' bond-order vectors q₆ overlap by over 0.5 on average. One with a bond between two anions is also run in r²SCAN on 2×2×2 k-points, and fails unless it has a gap of at least 0.5 eV there. Any that fail several tests are counted under only one. The method's own check against measurements was made without these tests. In 1 of the 6 cells of the glass that count, the relaxation stopped with a force of over 0.1 eV/Å left. The largest is 0.14 eV/Å. PET-MAD gives forces in two ways, as the gradient of its energy and by a quicker direct prediction, which needn't agree with it. The glass alone was quenched with the gradient. The stacks, and the glasses in the method's own check against measurements, were quenched with the direct forces. On average, the middles of the stacks' films are 86% as dense as the glass. The optical permittivity is from r²SCAN in VASP.", "check_against_measurements": {"summary": "Barriers for holes were compared with 18 photoemission values from three groups, mostly of simple oxides on GaN. A change of insulator within one group's values was 0.63 eV off, against 1.03 eV for predicting no change, but among the metal oxides alone it was hardly better than predicting no change. Barriers for electrons failed the same check (1.6 eV off, no better than no change), and oxynitrides, the interface's own dipole and the other properties are unchecked.", "properties": {"barrier for holes": {"bar": "missed, with an error in a change of 0.63 eV, where 0.5 was allowed and predicting no change gives 1.03", "least_change_taken_as_resolved": "0.65 eV"}}, "failed": {"barrier for electrons": "an error in a change of 1.63 eV, against a bar of 0.50 and 1.60 for predicting no change"}}, "known_limit": "Against 12 measured cases on GaN and SiC, ten of this method's conduction edges were within about 0.8 eV, as often high as low. MgO's was about 3 eV too low, and that of an oxide of Al and Ti 1.5 eV too high. So a change in the barrier for electrons between insulators was no better than predicting none.", "caveats": ["By our own rule, a cell is partly crystallised if its cations' strongest Bragg peak is over half a perfect crystal's. Glassy ones have 0.15 to 0.4 of it, and some lie between.", "The hybrid's gaps of these glasses can miss those of real films by about 2 eV either way. Silica's is 9.9 eV against a measured 8.9 (Afanas'ev and Stesmans, 2000), and MgO's barriers on GaN are 2.3 eV for holes and 0.1 for electrons, against a measured 1.2 and 2.8 (Supardan and colleagues, 2019)."], "percent_of_stacks_with_a_gap": 100.0, "channel_gap_ev": 3.154, "values": {"electron_barrier_ev": 1.624, "hole_barrier_ev": 0.729, "insulator_gap_ev": 5.507, "density_g_cm3": 4.654, "optical_permittivity": 3.02}, "standard_errors_of_sampling": {"electron_barrier_ev": 0.191, "hole_barrier_ev": 0.183, "insulator_gap_ev": 0.086, "density_g_cm3": 0.026, "optical_permittivity": 0.017}, "tests_of_the_structures": {"stacks": {"calculated": 10, "passed": 10}, "cells_of_the_glass": {"calculated": 6, "passed": 6}}, "definitions": "The barrier for holes is the channel's valence edge less the insulator's, and that for electrons is the insulator's conduction edge less the channel's. By our own rule, the glass's valence edge passes over one filled level for every 20 anions, which in oxides usually puts it 0.2 to 0.7 eV under the highest, and with nitrogen can put it further. Its conduction edge passes over up to as many empty levels that are spread over fewer than ten atoms.", "run_times": ["r²SCAN and HSE06 on the channel's crystal in our DFT code (4 atoms): 11 s on 16 vCPUs (Intel Xeon).", "melt and quench of the insulator on the channel with PET-MAD, 10 runs (278 atoms): 773 to 8,882 s each on 16 vCPUs (AMD EPYC, Intel Xeon).", "r²SCAN relaxation of the stack in our DFT code, 10 runs (368 atoms): 432 to 838 s each on 16 vCPUs (AMD EPYC).", "melt, quench and vibrations of the glass with PET-MAD, on its energy's gradient, 6 runs (99 atoms): 2,307 to 2,384 s each on 4 vCPUs (AMD EPYC).", "r²SCAN relaxation of the glass in our DFT code, 6 runs (99 atoms): 312 to 869 s each on 16 vCPUs (AMD EPYC, Intel Xeon).", "levels of the glass in our DFT code, once with HSE06 and twice with dielectric-dependent PBE0, 6 runs (99 atoms): 325 to 898 s each on 16 vCPUs (AMD EPYC, Intel Xeon)."]}